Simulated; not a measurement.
{"formula": "Sc2Ni2Cu", "space_group": "C2/c", "property": "electric field gradients and quadrupole couplings", "method": {"name": "r²SCAN", "program": "our DFT code", "known_error": "In our tests on 74 crystals, 83 quadrupole couplings of various elements lay typically 10% from the measured ones, and within 25% four times in five, though small ones can be far off."}, "notes": ["The gradients are for atoms at rest. Vzz is the tensor's principal value of largest size. A coupling is the size of eQVzz/h, for the isotope's tabulated quadrupole moment Q (Stone, IAEA, INDC(NDS)-0833, 2021).", "The gradient at Ni is less sure than the known error says. In our repeats of gradients over 0.3 × 10²¹ V/m² that passed our other checks, our DFT code's and VASP's sizes differed by over a quarter at 17 of 48 sites of Ni and 12 of 44 of Ir, against 4% of all others."], "caution": "Some of these results are doubtful; see the notes after them.", "values": {"sites": {"Sc": {"Vzz_1e21_V_per_m2": 1.87, "asymmetry": 0.26, "isotope": "45Sc", "quadrupole_coupling_size_MHz": 9.96, "highest_NQR_line_MHz": 2.12}, "Ni": {"Vzz_1e21_V_per_m2": 5.31, "asymmetry": 0.59, "isotope": "61Ni", "quadrupole_coupling_size_MHz": 20.8, "highest_NQR_line_MHz": 11.0}, "Cu": {"Vzz_1e21_V_per_m2": -4.19, "asymmetry": 0.3, "Vzz_axis": "towards a neighbouring Ni", "isotope": "63Cu", "quadrupole_coupling_size_MHz": 22.3, "highest_NQR_line_MHz": 11.3}}}, "structure": {"cell": {"a": 8.811, "b": 4.938, "c": 7.267, "beta": 106.29}, "sites": [["Sc", "8f", 0.149, 0.1462, 0.1489], ["Ni", "8f", 0.1336, 0.363, 0.5007], ["Cu", "4e", 0, 0.6785, 0.25]], "relaxed_in": "r²SCAN", "starting_structure": "a calculated one from the Alexandria database"}, "ground_state": {"method": "r²SCAN", "program": "our DFT code", "energy_above_hull_meV_per_atom": 13, "magnetic_order": "none"}, "notes_on_the_results": {"notes": ["By Löwdin's projections, Cu's d orbitals hold 9.71 electrons, and dxy + dx²−y² − (dxz + dyz)/2 − dz² is +0.01, with z along the axis of Vzz. These counts move charge from anions to cations, so they compare only between sites with like neighbours, and to about 0.03 electron. A positive imbalance makes Vzz more positive, but uneven p orbitals, which aren't counted, often outweigh it.", "At Sc and Ni, a coarser mesh of k-points may change the gradient by up to a quarter, or by 0.04 × 10²¹ V/m² where it is small.", "The remaining notes are on the crystal's structure and ground state.", "Another structure of this formula, one from Alexandria in space group Immm, lies 13 meV per atom below the crystal."]}, "run_times": {"this_property": ["Our DFT code, r²SCAN single point with electric field gradients, 2 runs (10 atoms): 23 s (1,280 k-points) and 56 s (2,800 k-points) on 16 vCPUs (AMD EPYC).", "Our DFT code, r²SCAN single point (10 atoms, 576 k-points): 18 s on 16 vCPUs (AMD EPYC).", "Together these used 26 vCPU-minutes."]}}